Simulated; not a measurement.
{"formula": "Cr5RhIr6", "space_group": "Immm", "property": "Mössbauer parameters", "of": {"nucleus": "193Ir"}, "method": {"name": "r²SCAN", "program": "dft", "known_error": "These runs use the DFT code's usual PAW data, as the ground state did."}, "notes": ["The hyperfine field rests on the calculated magnetic order, leaves out its orbital and dipolar parts, which can be as large, and isn't given as a value. It has hardly been tested at this nucleus, and may be several times off.", "Spin–orbit coupling is left out, which can move the gradients at and beside Ir. In our tests it moved some heavy elements' by next to nothing, and Bi's in Bi₂Se₃ by over half.", "The gradients are those of the magnetic state, whose order, uneven filling of the orbitals or slight distortion can give a site a gradient or an asymmetry that the structure's symmetry forbids.", "Where the asymmetry is near 1, the signs and Vzz's axis say little.", "The remaining notes are on the crystal's structure and ground state.", "r²SCAN can give a metal moments that are too large, or that the real one lacks, and can choose the wrong order.", "r²SCAN's large moments on Cr made several metals' volumes over 5% too large in our tests."], "values": {"sites": {"Ir1": {"isomer_shift_mm_per_s": 1.05, "quadrupole_splitting_mm_per_s": -0.83, "Vzz_1e21_V_per_m2": -4.7, "asymmetry": 0.96, "Vzz_axis": "along a", "contact_hyperfine_field_T": null}, "Ir2": {"isomer_shift_mm_per_s": 1.05, "quadrupole_splitting_mm_per_s": 1.07, "Vzz_1e21_V_per_m2": 6.81, "asymmetry": 0.31, "Vzz_axis": "along b", "contact_hyperfine_field_T": null}}, "mean_isomer_shift_mm_per_s": 1.05}, "structure": {"cell": {"a": 3.815, "b": 7.501, "c": 11.449}, "sites": [["Cr", "2a", 0, 0, 0], ["Cr", "4i", 0, 0, 0.3354], ["Cr", "4j", 0.5, 0, 0.1642], ["Rh", "2d", 0.5, 0, 0.5], ["Ir", "4h", 0, 0.252, 0.5], ["Ir", "8l", 0, 0.2497, 0.1666]], "relaxed_in": "r²SCAN", "starting_structure": "a calculated one from the Alexandria database"}, "ground_state": {"method": "r²SCAN", "program": "dft", "energy_above_hull_meV_per_atom": null, "magnetic_order": "antiferromagnetic"}, "notes_on_the_results": {"notes": ["The parameters are for atoms at rest. Velocities are for the γ ray of 73 keV. The splitting has the sign of eQVzz, for the ground level's tabulated quadrupole moment Q of +751 mb (Stone, IAEA, INDC(NDS)-0833, 2021). A site's number counts its element's sites in the structure's order.", "At Ir1 the calculation gives a contact hyperfine field of size 28.8 T.", "At Ir2 the calculation gives a contact hyperfine field of size 11.3 T.", "By Löwdin's projections in the DFT code, Ir1's d orbitals hold 7.93 electrons, and dxy + dx²−y² − (dxz + dyz)/2 − dz² is +0.05, with z along the axis of Vzz; Ir2's d orbitals hold 7.93 electrons, and dxy + dx²−y² − (dxz + dyz)/2 − dz² is −0.08, with z along the axis of Vzz. These counts move charge from anions to cations, so they compare only between sites with like neighbours, and to about 0.03 electron. A positive imbalance makes Vzz more positive, but uneven p orbitals, which aren't counted, often outweigh it.", "The isomer shift is against Ir metal, from the density at the nucleus by a straight line that is fitted to the measured shifts of 7 sites. So few sites make the known error itself unsure, and five of them are complex ions, which we calculated in salts of our own choice.", "The remaining notes are on the crystal's structure and ground state.", "We don't give the energy above the hull, which is in doubt."]}, "run_times": {"this_property": ["r²SCAN single point with electric field gradients (24 atoms, 576 k-points, spin-polarised): 84 s on 16 vCPUs (Intel Xeon).", "r²SCAN single point with electric field gradients on a coarser k-mesh as a check (24 atoms, 270 k-points, spin-polarised): 1.9 min on 16 vCPUs (Intel Xeon).", "r²SCAN single point (24 atoms, 270 k-points, spin-polarised): 49 s on 16 vCPUs (AMD EPYC).", "Together these used 66 vCPU-minutes."]}}